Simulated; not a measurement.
{"series": "A free film of ZrO2 with faces that come from the fluorite cube's {100}, 4 layers of cations thick, at its crystal's own lattice, with 2 × (H2O taken up) on each face of the cell", "what_changes": "the phase and its face", "about": "These values are gathered from the members' own records, and the series may have further members that aren't given here. A pair of members is compared in the methods that have both. The methods disagree on it if two put it in opposite orders, each by more than any stated margin, and it's otherwise too close to tell if one is within that margin. Signs are counted likewise. A percentage is null where the mean size is within the margin. Agreement between methods doesn't show that they're right.", "quantities": [{"quantity": "the mean surface energy of its two faces, against free H2O at 0 K, in J/m²", "methods_and_checks": ["Single points, in VASP unless another code is named, on r²SCAN+rVV10 structures that the learned potential PET-MAD searched, at 0 K with static nuclei. One-shot HSE06 is HSE06's energy and levels on r²SCAN+rVV10's orbitals, without self-consistency. r²SCAN+rVV10's adsorption energies of water, with no vibrations, against 10 heats measured on oxides' powders: 39% off on average (our mark is 25%), and 10 are too large in size; the changes between them are 59% off (mark 50%), and 26 of 33 go the right way. This missed our marks. r²SCAN+rVV10's adsorption energies of water and ammonia, with no vibrations, against 6 from thermal desorption off single faces of TiO2 and MgO: 24% off on average (our mark is 25%), and 5 are too large in size; the changes between them are 40% off (mark 50%), and 6 of 6 go the right way. This met our marks. r²SCAN+rVV10's surface energies with water, against 7 measured on powders: 62% off on average (our mark is 25%), and 0 are too large in size; the changes between them are 92% off (mark 50%), and 13 of 17 go the right way. This missed our marks. A search with twice the effort, from another seed, found a lower form, by over 0.02 J/m², in 3 of 34 films with an ending or moved ions that keep their phase. The largest gain was 0.09 J/m², or 8% of their mean surface energy. The records give the forms so found, but a film with no such start may have missed as much."], "members": [{"member": "monoclinic (P2₁/c), (001)", "r²SCAN+rVV10": -0.054, "r²SCAN": -0.094, "PBEsol": -0.134, "LDA": -0.381, "one-shot HSE06": 0.026, "HSE06": 0.021}, {"member": "polar orthorhombic (Pca2₁), (001)", "note": "A film that we count as having left this phase is 0.16 J/m² lower in r²SCAN+rVV10. Its faces have over 11 μC/cm² of uncancelled charge. Any faces with which it leaves its phase are passed over, so its faces needn't be those that it has at other thicknesses."}, {"member": "polar orthorhombic (Pca2₁), (010)", "note": "A film that we count as having left this phase is 0.01 J/m² lower in r²SCAN+rVV10. It lies on another cut of the crystal than the one that breaks the fewest bonds, on which it ended higher or left its phase. Like films may lie on either cut, and a difference between them can be mainly due to that. The bare film that its change counts from lies on another cut of the crystal, so that change includes rearranging the film from one cut to the other. The bare film that its change counts from is only metastable, 0.32 J/m² over one that has left the phase, in r²SCAN+rVV10.", "r²SCAN+rVV10": -0.132, "r²SCAN": -0.171, "PBEsol": -0.189, "LDA": -0.504, "one-shot HSE06": -0.041, "HSE06": -0.046}, {"member": "polar orthorhombic (Pca2₁), (100)", "note": "The bare film that its change counts from is only metastable, 0.44 J/m² over one that has left the phase, in r²SCAN+rVV10.", "r²SCAN+rVV10": -0.092, "r²SCAN": -0.133, "PBEsol": -0.191, "LDA": -0.473, "one-shot HSE06": -0.008, "HSE06": -0.013}, {"member": "tetragonal (P4₂/nmc), (001)", "note": "A film that we count as having left this phase is 0.25 J/m² lower in r²SCAN+rVV10. Any faces with which it leaves its phase are passed over, so its faces needn't be those that it has at other thicknesses.", "r²SCAN+rVV10": 0.064, "r²SCAN": 0.032, "PBEsol": -0.056, "LDA": -0.379, "one-shot HSE06": 0.178, "HSE06": 0.172}, {"member": "tetragonal (P4₂/nmc), (110)", "r²SCAN+rVV10": -0.228, "r²SCAN": -0.256, "PBEsol": -0.293, "LDA": -0.629, "one-shot HSE06": -0.113, "HSE06": -0.118}], "agreement": {"margin": 0.02, "all methods": {"on_each_member's_sign": {"agree": 2, "disagree": 2, "too_close_to_tell": 1}, "on_each_pair's_order": {"agree": 8, "disagree": 0, "too_close_to_tell": 2}}, "r²SCAN against r²SCAN+rVV10": {"on_each_member's_sign": {"agree": 5, "disagree": 0}, "on_each_pair's_order": {"agree": 10, "disagree": 0}, "mean_difference": -0.036, "mean_absolute_difference_as_percent_of_the_mean_size": 31.6, "mean_absolute_difference_in_changes_between_members_as_percent_of_their_mean_size": 5.1}, "PBEsol against r²SCAN+rVV10": {"on_each_member's_sign": {"agree": 4, "disagree": 1}, "on_each_pair's_order": {"agree": 9, "disagree": 0, "too_close_to_tell": 1}, "mean_difference": -0.0842, "mean_absolute_difference_as_percent_of_the_mean_size": 73.9, "mean_absolute_difference_in_changes_between_members_as_percent_of_their_mean_size": 24.2}, "LDA against r²SCAN+rVV10": {"on_each_member's_sign": {"agree": 4, "disagree": 1}, "on_each_pair's_order": {"agree": 9, "disagree": 0, "too_close_to_tell": 1}, "mean_difference": -0.385, "mean_absolute_difference_as_percent_of_the_mean_size": 337.5, "mean_absolute_difference_in_changes_between_members_as_percent_of_their_mean_size": 39.4}, "one-shot HSE06 against r²SCAN+rVV10": {"on_each_member's_sign": {"agree": 3, "disagree": 1, "too_close_to_tell": 1}, "on_each_pair's_order": {"agree": 10, "disagree": 0}, "mean_difference": 0.0968, "mean_absolute_difference_as_percent_of_the_mean_size": 84.9, "mean_absolute_difference_in_changes_between_members_as_percent_of_their_mean_size": 15.1}, "HSE06 against r²SCAN+rVV10": {"on_each_member's_sign": {"agree": 3, "disagree": 1, "too_close_to_tell": 1}, "on_each_pair's_order": {"agree": 10, "disagree": 0}, "mean_difference": 0.0916, "mean_absolute_difference_as_percent_of_the_mean_size": 80.4, "mean_absolute_difference_in_changes_between_members_as_percent_of_their_mean_size": 15.0}}}, {"quantity": "the film's energy over the compound's usual crystal, against free H2O at 0 K, in meV per cation", "methods_and_checks": ["Single points, in VASP unless another code is named, on r²SCAN+rVV10 structures that the learned potential PET-MAD searched, at 0 K with static nuclei. One-shot HSE06 is HSE06's energy and levels on r²SCAN+rVV10's orbitals, without self-consistency. r²SCAN+rVV10's adsorption energies of water, with no vibrations, against 10 heats measured on oxides' powders: 39% off on average (our mark is 25%), and 10 are too large in size; the changes between them are 59% off (mark 50%), and 26 of 33 go the right way. This missed our marks. r²SCAN+rVV10's adsorption energies of water and ammonia, with no vibrations, against 6 from thermal desorption off single faces of TiO2 and MgO: 24% off on average (our mark is 25%), and 5 are too large in size; the changes between them are 40% off (mark 50%), and 6 of 6 go the right way. This met our marks. r²SCAN+rVV10's surface energies with water, against 7 measured on powders: 62% off on average (our mark is 25%), and 0 are too large in size; the changes between them are 92% off (mark 50%), and 13 of 17 go the right way. This missed our marks. A search with twice the effort, from another seed, found a lower form, by over 0.02 J/m², in 3 of 34 films with an ending or moved ions that keep their phase. The largest gain was 0.09 J/m², or 8% of their mean surface energy. The records give the forms so found, but a film with no such start may have missed as much."], "members": [{"member": "monoclinic (P2₁/c), (001)", "r²SCAN+rVV10": -22.7, "r²SCAN": -39.6, "PBEsol": -56.3, "LDA": -159.4, "one-shot HSE06": 10.8, "HSE06": 8.6}, {"member": "polar orthorhombic (Pca2₁), (001)", "note": "A film that we count as having left this phase is 0.16 J/m² lower in r²SCAN+rVV10. Its faces have over 11 μC/cm² of uncancelled charge. Any faces with which it leaves its phase are passed over, so its faces needn't be those that it has at other thicknesses.", "r²SCAN+rVV10": 37.2, "r²SCAN": 35.1, "PBEsol": 28.3, "LDA": -116.3, "one-shot HSE06": 96.7, "HSE06": 94.8}, {"member": "polar orthorhombic (Pca2₁), (010)", "note": "A film that we count as having left this phase is 0.01 J/m² lower in r²SCAN+rVV10. It lies on another cut of the crystal than the one that breaks the fewest bonds, on which it ended higher or left its phase. Like films may lie on either cut, and a difference between them can be mainly due to that. The bare film that its change counts from lies on another cut of the crystal, so that change includes rearranging the film from one cut to the other. The bare film that its change counts from is only metastable, 0.32 J/m² over one that has left the phase, in r²SCAN+rVV10.", "r²SCAN+rVV10": -20.3, "r²SCAN": -21.4, "PBEsol": -26.7, "LDA": -170.8, "one-shot HSE06": 45.4, "HSE06": 43.6}, {"member": "polar orthorhombic (Pca2₁), (100)", "note": "The bare film that its change counts from is only metastable, 0.44 J/m² over one that has left the phase, in r²SCAN+rVV10.", "r²SCAN+rVV10": -2.0, "r²SCAN": -3.6, "PBEsol": -24.4, "LDA": -150.0, "one-shot HSE06": 59.3, "HSE06": 57.6}, {"member": "tetragonal (P4₂/nmc), (001)", "note": "A film that we count as having left this phase is 0.25 J/m² lower in r²SCAN+rVV10. Any faces with which it leaves its phase are passed over, so its faces needn't be those that it has at other thicknesses.", "r²SCAN+rVV10": 86.6, "r²SCAN": 92.5, "PBEsol": 56.0, "LDA": -98.1, "one-shot HSE06": 168.4, "HSE06": 164.8}, {"member": "tetragonal (P4₂/nmc), (110)", "r²SCAN+rVV10": -33.2, "r²SCAN": -26.0, "PBEsol": -42.2, "LDA": -204.8, "one-shot HSE06": 50.0, "HSE06": 46.7}], "agreement": {"margin": 3.0, "all methods": {"on_each_member's_sign": {"agree": 0, "disagree": 6}, "on_each_pair's_order": {"agree": 11, "disagree": 3, "too_close_to_tell": 1}}, "r²SCAN against r²SCAN+rVV10": {"on_each_member's_sign": {"agree": 5, "disagree": 0, "too_close_to_tell": 1}, "on_each_pair's_order": {"agree": 13, "disagree": 1, "too_close_to_tell": 1}, "mean_difference": -1.43, "mean_absolute_difference_as_percent_of_the_mean_size": 17.2, "mean_absolute_difference_in_changes_between_members_as_percent_of_their_mean_size": 18.2}, "PBEsol against r²SCAN+rVV10": {"on_each_member's_sign": {"agree": 5, "disagree": 0, "too_close_to_tell": 1}, "on_each_pair's_order": {"agree": 12, "disagree": 1, "too_close_to_tell": 2}, "mean_difference": -18.5, "mean_absolute_difference_as_percent_of_the_mean_size": 54.9, "mean_absolute_difference_in_changes_between_members_as_percent_of_their_mean_size": 26.9}, "LDA against r²SCAN+rVV10": {"on_each_member's_sign": {"agree": 3, "disagree": 2, "too_close_to_tell": 1}, "on_each_pair's_order": {"agree": 14, "disagree": 0, "too_close_to_tell": 1}, "mean_difference": -158.0, "mean_absolute_difference_as_percent_of_the_mean_size": 467.8, "mean_absolute_difference_in_changes_between_members_as_percent_of_their_mean_size": 39.4}, "one-shot HSE06 against r²SCAN+rVV10": {"on_each_member's_sign": {"agree": 2, "disagree": 3, "too_close_to_tell": 1}, "on_each_pair's_order": {"agree": 12, "disagree": 2, "too_close_to_tell": 1}, "mean_difference": 64.2, "mean_absolute_difference_as_percent_of_the_mean_size": 190.6, "mean_absolute_difference_in_changes_between_members_as_percent_of_their_mean_size": 40.1}, "HSE06 against r²SCAN+rVV10": {"on_each_member's_sign": {"agree": 2, "disagree": 3, "too_close_to_tell": 1}, "on_each_pair's_order": {"agree": 12, "disagree": 2, "too_close_to_tell": 1}, "mean_difference": 61.8, "mean_absolute_difference_as_percent_of_the_mean_size": 183.4, "mean_absolute_difference_in_changes_between_members_as_percent_of_their_mean_size": 38.8}}}, {"quantity": "the film's gap, in eV", "methods_and_checks": ["Single points, in VASP unless another code is named, on r²SCAN+rVV10 structures that the learned potential PET-MAD searched, at 0 K with static nuclei. One-shot HSE06 is HSE06's energy and levels on r²SCAN+rVV10's orbitals, without self-consistency. The crystals' ionisation energies in HSE06, one-shot or self-consistent, against 9 from photoemission on oxides and GaN: 7% off on average (our mark is 10%), and 3 are too large in size; the changes between them are 71% off (mark 50%), and 24 of 27 go the right way. This missed our marks. A search with twice the effort, from another seed, found a lower form, by over 0.02 J/m², in 3 of 34 films with an ending or moved ions that keep their phase. The largest gain was 0.09 J/m², or 8% of their mean surface energy. The records give the forms so found, but a film with no such start may have missed as much. With hydrogen on the faces, the levels depend on which of several nearly tied arrangements is lowest. In 33 of our first 94 watered films with several forms, those within 0.1 eV of each other differed by over 0.5 eV in the vacuum's step, and by up to 1.9 eV, or 30% of an ionisation energy. One-shot gaps are wider than self-consistent ones by 10% in TiO2, 32% in CeO2, and within 5% of them in our other compounds that had both."], "members": [{"member": "monoclinic (P2₁/c), (001)", "r²SCAN+rVV10": 4.28, "one-shot HSE06": 5.48, "HSE06": 5.39}, {"member": "polar orthorhombic (Pca2₁), (001)", "note": "A film that we count as having left this phase is 0.16 J/m² lower in r²SCAN+rVV10. Its faces have over 11 μC/cm² of uncancelled charge. Any faces with which it leaves its phase are passed over, so its faces needn't be those that it has at other thicknesses.", "r²SCAN+rVV10": 3.87, "one-shot HSE06": 4.93, "HSE06": 4.73}, {"member": "polar orthorhombic (Pca2₁), (010)", "note": "A film that we count as having left this phase is 0.01 J/m² lower in r²SCAN+rVV10. It lies on another cut of the crystal than the one that breaks the fewest bonds, on which it ended higher or left its phase. Like films may lie on either cut, and a difference between them can be mainly due to that. The bare film that its change counts from lies on another cut of the crystal, so that change includes rearranging the film from one cut to the other. The bare film that its change counts from is only metastable, 0.32 J/m² over one that has left the phase, in r²SCAN+rVV10.", "r²SCAN+rVV10": 4.44, "one-shot HSE06": 5.68, "HSE06": 5.59}, {"member": "polar orthorhombic (Pca2₁), (100)", "note": "The bare film that its change counts from is only metastable, 0.44 J/m² over one that has left the phase, in r²SCAN+rVV10.", "r²SCAN+rVV10": 4.64, "one-shot HSE06": 5.87, "HSE06": 5.78}, {"member": "tetragonal (P4₂/nmc), (001)", "note": "A film that we count as having left this phase is 0.25 J/m² lower in r²SCAN+rVV10. Any faces with which it leaves its phase are passed over, so its faces needn't be those that it has at other thicknesses.", "r²SCAN+rVV10": 4.62, "one-shot HSE06": 5.57, "HSE06": 5.35}, {"member": "tetragonal (P4₂/nmc), (110)", "r²SCAN+rVV10": 4.74, "one-shot HSE06": 5.98, "HSE06": 5.84}], "agreement": {"margin": 0.05, "all methods": {"on_each_member's_sign": {"agree": 6, "disagree": 0}, "on_each_pair's_order": {"agree": 12, "disagree": 1, "too_close_to_tell": 2}}, "one-shot HSE06 against r²SCAN+rVV10": {"on_each_member's_sign": {"agree": 6, "disagree": 0}, "on_each_pair's_order": {"agree": 13, "disagree": 1, "too_close_to_tell": 1}, "mean_difference": 1.15, "mean_absolute_difference_as_percent_of_the_mean_size": 26.0, "mean_absolute_difference_in_changes_between_members_as_percent_of_their_mean_size": 36.0}, "HSE06 against r²SCAN+rVV10": {"on_each_member's_sign": {"agree": 6, "disagree": 0}, "on_each_pair's_order": {"agree": 12, "disagree": 1, "too_close_to_tell": 2}, "mean_difference": 1.01, "mean_absolute_difference_as_percent_of_the_mean_size": 22.9, "mean_absolute_difference_in_changes_between_members_as_percent_of_their_mean_size": 52.6}}}, {"quantity": "the crystal's ionisation energy through the film's faces, as their mean, in eV", "methods_and_checks": ["Single points, in VASP unless another code is named, on r²SCAN+rVV10 structures that the learned potential PET-MAD searched, at 0 K with static nuclei. One-shot HSE06 is HSE06's energy and levels on r²SCAN+rVV10's orbitals, without self-consistency. The crystals' ionisation energies in HSE06, one-shot or self-consistent, against 9 from photoemission on oxides and GaN: 7% off on average (our mark is 10%), and 3 are too large in size; the changes between them are 71% off (mark 50%), and 24 of 27 go the right way. This missed our marks. A search with twice the effort, from another seed, found a lower form, by over 0.02 J/m², in 3 of 34 films with an ending or moved ions that keep their phase. The largest gain was 0.09 J/m², or 8% of their mean surface energy. The records give the forms so found, but a film with no such start may have missed as much. With hydrogen on the faces, the levels depend on which of several nearly tied arrangements is lowest. In 33 of our first 94 watered films with several forms, those within 0.1 eV of each other differed by over 0.5 eV in the vacuum's step, and by up to 1.9 eV, or 30% of an ionisation energy. One-shot gaps are wider than self-consistent ones by 10% in TiO2, 32% in CeO2, and within 5% of them in our other compounds that had both."], "members": [{"member": "monoclinic (P2₁/c), (001)", "r²SCAN+rVV10": 6.39, "one-shot HSE06": 7.12, "HSE06": 7.1}, {"member": "polar orthorhombic (Pca2₁), (001)", "note": "A film that we count as having left this phase is 0.16 J/m² lower in r²SCAN+rVV10. Its faces have over 11 μC/cm² of uncancelled charge. Any faces with which it leaves its phase are passed over, so its faces needn't be those that it has at other thicknesses."}, {"member": "polar orthorhombic (Pca2₁), (010)", "note": "A film that we count as having left this phase is 0.01 J/m² lower in r²SCAN+rVV10. It lies on another cut of the crystal than the one that breaks the fewest bonds, on which it ended higher or left its phase. Like films may lie on either cut, and a difference between them can be mainly due to that. The bare film that its change counts from lies on another cut of the crystal, so that change includes rearranging the film from one cut to the other. The bare film that its change counts from is only metastable, 0.32 J/m² over one that has left the phase, in r²SCAN+rVV10.", "r²SCAN+rVV10": 5.69, "one-shot HSE06": 6.44, "HSE06": 6.42}, {"member": "polar orthorhombic (Pca2₁), (100)", "note": "The bare film that its change counts from is only metastable, 0.44 J/m² over one that has left the phase, in r²SCAN+rVV10.", "r²SCAN+rVV10": 6.28, "one-shot HSE06": 7.03, "HSE06": 7.02}, {"member": "tetragonal (P4₂/nmc), (001)", "note": "A film that we count as having left this phase is 0.25 J/m² lower in r²SCAN+rVV10. Any faces with which it leaves its phase are passed over, so its faces needn't be those that it has at other thicknesses.", "r²SCAN+rVV10": 5.36, "one-shot HSE06": 6.09, "HSE06": 6.05}, {"member": "tetragonal (P4₂/nmc), (110)", "r²SCAN+rVV10": 5.97, "one-shot HSE06": 6.69, "HSE06": 6.69}], "agreement": {"margin": 0.05, "all methods": {"on_each_member's_sign": {"agree": 5, "disagree": 0}, "on_each_pair's_order": {"agree": 10, "disagree": 0}}, "one-shot HSE06 against r²SCAN+rVV10": {"on_each_member's_sign": {"agree": 5, "disagree": 0}, "on_each_pair's_order": {"agree": 10, "disagree": 0}, "mean_difference": 0.736, "mean_absolute_difference_as_percent_of_the_mean_size": 12.4, "mean_absolute_difference_in_changes_between_members_as_percent_of_their_mean_size": 3.0}, "HSE06 against r²SCAN+rVV10": {"on_each_member's_sign": {"agree": 5, "disagree": 0}, "on_each_pair's_order": {"agree": 10, "disagree": 0}, "mean_difference": 0.718, "mean_absolute_difference_as_percent_of_the_mean_size": 12.1, "mean_absolute_difference_in_changes_between_members_as_percent_of_their_mean_size": 4.5}}}, {"quantity": "the energy of the change from the bare film, against free H2O at 0 K, in eV for each (H2O taken up)", "methods_and_checks": ["Single points, in VASP unless another code is named, on r²SCAN+rVV10 structures that the learned potential PET-MAD searched, at 0 K with static nuclei. One-shot HSE06 is HSE06's energy and levels on r²SCAN+rVV10's orbitals, without self-consistency. r²SCAN+rVV10's adsorption energies of water, with no vibrations, against 10 heats measured on oxides' powders: 39% off on average (our mark is 25%), and 10 are too large in size; the changes between them are 59% off (mark 50%), and 26 of 33 go the right way. This missed our marks. r²SCAN+rVV10's adsorption energies of water and ammonia, with no vibrations, against 6 from thermal desorption off single faces of TiO2 and MgO: 24% off on average (our mark is 25%), and 5 are too large in size; the changes between them are 40% off (mark 50%), and 6 of 6 go the right way. This met our marks. r²SCAN+rVV10's surface energies with water, against 7 measured on powders: 62% off on average (our mark is 25%), and 0 are too large in size; the changes between them are 92% off (mark 50%), and 13 of 17 go the right way. This missed our marks. A search with twice the effort, from another seed, found a lower form, by over 0.02 J/m², in 3 of 34 films with an ending or moved ions that keep their phase. The largest gain was 0.09 J/m², or 8% of their mean surface energy. The records give the forms so found, but a film with no such start may have missed as much."], "members": [{"member": "monoclinic (P2₁/c), (001)", "r²SCAN+rVV10": -1.547, "r²SCAN": -1.38, "PBEsol": -1.388, "LDA": -1.838, "one-shot HSE06": -1.193, "HSE06": -1.198}, {"member": "polar orthorhombic (Pca2₁), (010)", "note": "A film that we count as having left this phase is 0.01 J/m² lower in r²SCAN+rVV10. It lies on another cut of the crystal than the one that breaks the fewest bonds, on which it ended higher or left its phase. Like films may lie on either cut, and a difference between them can be mainly due to that. The bare film that its change counts from lies on another cut of the crystal, so that change includes rearranging the film from one cut to the other. The bare film that its change counts from is only metastable, 0.32 J/m² over one that has left the phase, in r²SCAN+rVV10.", "r²SCAN+rVV10": -1.845, "r²SCAN": -1.686, "PBEsol": -1.573, "LDA": -2.02, "one-shot HSE06": -1.48, "HSE06": -1.482}, {"member": "polar orthorhombic (Pca2₁), (100)", "note": "The bare film that its change counts from is only metastable, 0.44 J/m² over one that has left the phase, in r²SCAN+rVV10.", "r²SCAN+rVV10": -1.79, "r²SCAN": -1.623, "PBEsol": -1.581, "LDA": -2.015, "one-shot HSE06": -1.416, "HSE06": -1.418}, {"member": "tetragonal (P4₂/nmc), (001)", "note": "A film that we count as having left this phase is 0.25 J/m² lower in r²SCAN+rVV10. Any faces with which it leaves its phase are passed over, so its faces needn't be those that it has at other thicknesses.", "r²SCAN+rVV10": -1.263, "r²SCAN": -1.079, "PBEsol": -1.125, "LDA": -1.632, "one-shot HSE06": -0.867, "HSE06": -0.876}, {"member": "tetragonal (P4₂/nmc), (110)", "r²SCAN+rVV10": -2.132, "r²SCAN": -1.944, "PBEsol": -1.918, "LDA": -2.458, "one-shot HSE06": -1.749, "HSE06": -1.753}], "agreement": {"margin": 0.03, "all methods": {"on_each_member's_sign": {"agree": 5, "disagree": 0}, "on_each_pair's_order": {"agree": 9, "disagree": 0, "too_close_to_tell": 1}}, "r²SCAN against r²SCAN+rVV10": {"on_each_member's_sign": {"agree": 5, "disagree": 0}, "on_each_pair's_order": {"agree": 10, "disagree": 0}, "mean_difference": 0.173, "mean_absolute_difference_as_percent_of_the_mean_size": 10.1, "mean_absolute_difference_in_changes_between_members_as_percent_of_their_mean_size": 3.7}, "PBEsol against r²SCAN+rVV10": {"on_each_member's_sign": {"agree": 5, "disagree": 0}, "on_each_pair's_order": {"agree": 9, "disagree": 0, "too_close_to_tell": 1}, "mean_difference": 0.198, "mean_absolute_difference_as_percent_of_the_mean_size": 11.6, "mean_absolute_difference_in_changes_between_members_as_percent_of_their_mean_size": 15.9}, "LDA against r²SCAN+rVV10": {"on_each_member's_sign": {"agree": 5, "disagree": 0}, "on_each_pair's_order": {"agree": 9, "disagree": 0, "too_close_to_tell": 1}, "mean_difference": -0.277, "mean_absolute_difference_as_percent_of_the_mean_size": 16.2, "mean_absolute_difference_in_changes_between_members_as_percent_of_their_mean_size": 24.0}, "one-shot HSE06 against r²SCAN+rVV10": {"on_each_member's_sign": {"agree": 5, "disagree": 0}, "on_each_pair's_order": {"agree": 10, "disagree": 0}, "mean_difference": 0.374, "mean_absolute_difference_as_percent_of_the_mean_size": 21.8, "mean_absolute_difference_in_changes_between_members_as_percent_of_their_mean_size": 5.0}, "HSE06 against r²SCAN+rVV10": {"on_each_member's_sign": {"agree": 5, "disagree": 0}, "on_each_pair's_order": {"agree": 10, "disagree": 0}, "mean_difference": 0.37, "mean_absolute_difference_as_percent_of_the_mean_size": 21.6, "mean_absolute_difference_in_changes_between_members_as_percent_of_their_mean_size": 4.5}}}, {"quantity": "the mean surface stress, in N/m", "methods_and_checks": ["Single points, in VASP unless another code is named, on r²SCAN+rVV10 structures that the learned potential PET-MAD searched, at 0 K with static nuclei. One-shot HSE06 is HSE06's energy and levels on r²SCAN+rVV10's orbitals, without self-consistency. It hasn't been checked against measurements. A search with twice the effort, from another seed, found a lower form, by over 0.02 J/m², in 3 of 34 films with an ending or moved ions that keep their phase. The largest gain was 0.09 J/m², or 8% of their mean surface energy. The records give the forms so found, but a film with no such start may have missed as much."], "members": [{"member": "monoclinic (P2₁/c), (001)", "r²SCAN+rVV10": 0.76}, {"member": "polar orthorhombic (Pca2₁), (001)", "note": "A film that we count as having left this phase is 0.16 J/m² lower in r²SCAN+rVV10. Its faces have over 11 μC/cm² of uncancelled charge. Any faces with which it leaves its phase are passed over, so its faces needn't be those that it has at other thicknesses."}, {"member": "polar orthorhombic (Pca2₁), (010)", "note": "A film that we count as having left this phase is 0.01 J/m² lower in r²SCAN+rVV10. It lies on another cut of the crystal than the one that breaks the fewest bonds, on which it ended higher or left its phase. Like films may lie on either cut, and a difference between them can be mainly due to that. The bare film that its change counts from lies on another cut of the crystal, so that change includes rearranging the film from one cut to the other. The bare film that its change counts from is only metastable, 0.32 J/m² over one that has left the phase, in r²SCAN+rVV10.", "r²SCAN+rVV10": -0.93}, {"member": "polar orthorhombic (Pca2₁), (100)", "note": "The bare film that its change counts from is only metastable, 0.44 J/m² over one that has left the phase, in r²SCAN+rVV10.", "r²SCAN+rVV10": -0.27}, {"member": "tetragonal (P4₂/nmc), (001)", "note": "A film that we count as having left this phase is 0.25 J/m² lower in r²SCAN+rVV10. Any faces with which it leaves its phase are passed over, so its faces needn't be those that it has at other thicknesses.", "r²SCAN+rVV10": -0.44}, {"member": "tetragonal (P4₂/nmc), (110)", "r²SCAN+rVV10": -0.3}]}, {"quantity": "the polar shift in the film's middle, as a percentage of the crystal's", "methods_and_checks": ["Single points, in VASP unless another code is named, on r²SCAN+rVV10 structures that the learned potential PET-MAD searched, at 0 K with static nuclei. One-shot HSE06 is HSE06's energy and levels on r²SCAN+rVV10's orbitals, without self-consistency. It hasn't been checked against measurements. A search with twice the effort, from another seed, found a lower form, by over 0.02 J/m², in 3 of 34 films with an ending or moved ions that keep their phase. The largest gain was 0.09 J/m², or 8% of their mean surface energy. The records give the forms so found, but a film with no such start may have missed as much. With hydrogen on the faces, the levels depend on which of several nearly tied arrangements is lowest. In 33 of our first 94 watered films with several forms, those within 0.1 eV of each other differed by over 0.5 eV in the vacuum's step, and by up to 1.9 eV, or 30% of an ionisation energy."], "members": [{"member": "polar orthorhombic (Pca2₁), (001)", "note": "A film that we count as having left this phase is 0.16 J/m² lower in r²SCAN+rVV10. Its faces have over 11 μC/cm² of uncancelled charge. Any faces with which it leaves its phase are passed over, so its faces needn't be those that it has at other thicknesses.", "r²SCAN+rVV10": 22.0}, {"member": "polar orthorhombic (Pca2₁), (010)", "note": "A film that we count as having left this phase is 0.01 J/m² lower in r²SCAN+rVV10. It lies on another cut of the crystal than the one that breaks the fewest bonds, on which it ended higher or left its phase. Like films may lie on either cut, and a difference between them can be mainly due to that. The bare film that its change counts from lies on another cut of the crystal, so that change includes rearranging the film from one cut to the other. The bare film that its change counts from is only metastable, 0.32 J/m² over one that has left the phase, in r²SCAN+rVV10.", "r²SCAN+rVV10": 81.0}, {"member": "polar orthorhombic (Pca2₁), (100)", "note": "The bare film that its change counts from is only metastable, 0.44 J/m² over one that has left the phase, in r²SCAN+rVV10.", "r²SCAN+rVV10": 95.0}]}]}